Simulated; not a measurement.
{"formula": "Ti2CoIrAs2", "space_group": "Pm", "property": "electric field gradients and quadrupole couplings", "method": {"name": "r²SCAN", "program": "dft", "known_error": "These runs use's own PAW data, which differ from the ground state's."}, "notes": ["The gradients are for atoms at rest. Vzz is the tensor's principal value of largest size. A coupling is the size of eQVzz/h, for the isotope's tabulated quadrupole moment Q (Stone, IAEA, INDC(NDS)-0833, 2021). A site's number counts its element's sites in the structure's order.", "Spin–orbit coupling is left out, which can move the gradients at and beside Ir. In our tests it moved some heavy elements' by next to nothing, and Bi's in Bi₂Se₃ by over half.", "The remaining notes are on the crystal's structure and ground state.", "r²SCAN puts the magnetic metals Cr, Fe and Co too low in energy beside many of their compounds, so one that has been made can seem unstable, most of all where that element is among its competing phases."], "caution": "Some of these results are doubtful; see the notes after them.", "structure": {"cell": {"a": 7.049, "b": 4.049, "c": 13.471, "beta": 99.66}, "sites": [["Ti", "1a", 0, 0, 0], ["Ti", "1a", 0.239, 0, 0.7489], ["Ti", "1a", 0.4857, 0, 0.4844], ["Ti", "1a", 0.7521, 0, 0.2481], ["Ti", "1b", 0.2323, 0.5, 0.246], ["Ti", "1b", 0.4768, 0.5, 0.9924], ["Ti", "1b", 0.7375, 0.5, 0.7439], ["Ti", "1b", 0.9874, 0.5, 0.4849], ["Co", "1a", 0.055, 0, 0.1846], ["Co", "1a", 0.2987, 0, 0.933], ["Co", "1a", 0.8031, 0, 0.4278], ["Co", "1b", 0.2996, 0.5, 0.4262], ["Ir", "1a", 0.5478, 0, 0.6773], ["Ir", "1b", 0.0504, 0.5, 0.6788], ["Ir", "1b", 0.5524, 0.5, 0.1828], ["Ir", "1b", 0.8018, 0.5, 0.9345], ["As", "1a", 0.1161, 0, 0.3677], ["As", "1a", 0.3539, 0, 0.1174], ["As", "1a", 0.6017, 0, 0.8708], ["As", "1a", 0.8599, 0, 0.6076], ["As", "1b", 0.1223, 0.5, 0.8724], ["As", "1b", 0.3583, 0.5, 0.6068], ["As", "1b", 0.6168, 0.5, 0.373], ["As", "1b", 0.8775, 0.5, 0.1253]], "relaxed_in": "r²SCAN", "starting_structure": "a calculated one from the Open Quantum Materials Database"}, "values": {"sites": {"Ti1": {"Vzz_1e21_V_per_m2": 0.97, "asymmetry": 0.04, "isotope": "49Ti", "quadrupole_coupling_size_MHz": 5.78, "highest_NQR_line_MHz": 1.24}, "Ti2": {"Vzz_1e21_V_per_m2": 0.64, "asymmetry": 0.24, "isotope": "49Ti", "quadrupole_coupling_size_MHz": 3.81, "highest_NQR_line_MHz": 0.811}, "Ti3": {"Vzz_1e21_V_per_m2": -0.8, "asymmetry": 0.38, "isotope": "49Ti", "quadrupole_coupling_size_MHz": 4.81, "highest_NQR_line_MHz": 1.01}, "Ti4": {"Vzz_1e21_V_per_m2": 0.66, "asymmetry": 0.93, "isotope": "49Ti", "quadrupole_coupling_size_MHz": 3.92, "highest_NQR_line_MHz": 0.762}, "Ti5": {"Vzz_1e21_V_per_m2": -0.86, "asymmetry": 0.01, "isotope": "49Ti", "quadrupole_coupling_size_MHz": 5.11, "highest_NQR_line_MHz": 1.09}, "Ti6": {"Vzz_1e21_V_per_m2": 0.74, "asymmetry": 0.49, "isotope": "49Ti", "quadrupole_coupling_size_MHz": 4.43, "highest_NQR_line_MHz": 0.925}, "Ti7": {"Vzz_1e21_V_per_m2": -0.22, "asymmetry": 0.6, "isotope": "49Ti", "quadrupole_coupling_size_MHz": 1.29, "highest_NQR_line_MHz": 0.267}, "Ti8": {"Vzz_1e21_V_per_m2": -0.69, "asymmetry": 0.15, "isotope": "49Ti", "quadrupole_coupling_size_MHz": 4.11, "highest_NQR_line_MHz": 0.878}, "Co1": {"Vzz_1e21_V_per_m2": 0.36, "asymmetry": 0.98, "isotope": "59Co", "quadrupole_coupling_size_MHz": 3.61, "highest_NQR_line_MHz": 0.693}, "Co2": {"Vzz_1e21_V_per_m2": -0.4, "asymmetry": 0.08, "isotope": "59Co", "quadrupole_coupling_size_MHz": 4.05, "highest_NQR_line_MHz": 0.867}, "Co3": {"Vzz_1e21_V_per_m2": -1.74, "asymmetry": 0.14, "isotope": "59Co", "quadrupole_coupling_size_MHz": 17.7, "highest_NQR_line_MHz": 3.78}, "Co4": {"Vzz_1e21_V_per_m2": -1.39, "asymmetry": 0.02, "isotope": "59Co", "quadrupole_coupling_size_MHz": 14.1, "highest_NQR_line_MHz": 3.02}, "Ir1": {"Vzz_1e21_V_per_m2": 3.85, "asymmetry": 0.29, "Vzz_axis": "along its bonds to As and Ti", "isotope": "191Ir", "quadrupole_coupling_size_MHz": 76.0, "highest_NQR_line_MHz": 38.5}, "Ir2": {"Vzz_1e21_V_per_m2": 4.48, "asymmetry": 0.11, "Vzz_axis": "along its bonds to As and Ti", "isotope": "191Ir", "quadrupole_coupling_size_MHz": 88.4, "highest_NQR_line_MHz": 44.3}, "Ir3": {"Vzz_1e21_V_per_m2": -1.5, "asymmetry": 0.17, "Vzz_axis": "at 30° to its shortest bond (to Ti)", "isotope": "191Ir", "quadrupole_coupling_size_MHz": 29.7, "highest_NQR_line_MHz": 14.9}, "Ir4": {"Vzz_1e21_V_per_m2": -0.98, "asymmetry": 0.59, "Vzz_axis": "at 53° to its shortest bond (to As)", "isotope": "191Ir", "quadrupole_coupling_size_MHz": 19.4, "highest_NQR_line_MHz": 10.2}, "As1": {"Vzz_1e21_V_per_m2": -1.38, "asymmetry": 0.12, "isotope": "75As", "quadrupole_coupling_size_MHz": 10.4, "highest_NQR_line_MHz": 5.21}, "As2": {"Vzz_1e21_V_per_m2": 1.69, "asymmetry": 0.77, "isotope": "75As", "quadrupole_coupling_size_MHz": 12.7, "highest_NQR_line_MHz": 6.94}, "As3": {"Vzz_1e21_V_per_m2": 2.19, "asymmetry": 0.97, "isotope": "75As", "quadrupole_coupling_size_MHz": 16.5, "highest_NQR_line_MHz": 9.46}, "As4": {"Vzz_1e21_V_per_m2": -2.22, "asymmetry": 0.34, "isotope": "75As", "quadrupole_coupling_size_MHz": 16.7, "highest_NQR_line_MHz": 8.51}, "As5": {"Vzz_1e21_V_per_m2": 2.59, "asymmetry": 0.56, "isotope": "75As", "quadrupole_coupling_size_MHz": 19.5, "highest_NQR_line_MHz": 10.2}, "As6": {"Vzz_1e21_V_per_m2": -1.32, "asymmetry": 0.02, "isotope": "75As", "quadrupole_coupling_size_MHz": 9.94, "highest_NQR_line_MHz": 4.97}, "As7": {"Vzz_1e21_V_per_m2": 0.84, "asymmetry": 0.63, "isotope": "75As", "quadrupole_coupling_size_MHz": 6.3, "highest_NQR_line_MHz": 3.35}, "As8": {"Vzz_1e21_V_per_m2": -1.66, "asymmetry": 0.37, "isotope": "75As", "quadrupole_coupling_size_MHz": 12.5, "highest_NQR_line_MHz": 6.39}}}, "ground_state": {"method": "r²SCAN", "program": "dft", "energy_above_hull_meV_per_atom": 27, "magnetic_order": "none"}, "notes_on_the_results": {"notes": ["By Löwdin's projections in the DFT code, Ir1's d orbitals hold 8.08 electrons, and dxy + dx²−y² − (dxz + dyz)/2 − dz² is +0.04, with z along the axis of Vzz; Ir2's d orbitals hold 8.08 electrons, and dxy + dx²−y² − (dxz + dyz)/2 − dz² is +0.03, with z along the axis of Vzz; Ir3's d orbitals hold 8.09 electrons, and dxy + dx²−y² − (dxz + dyz)/2 − dz² is +0.02, with z along the axis of Vzz. These counts move charge from anions to cations, so they compare only between sites with like neighbours, and to about 0.03 electron. A positive imbalance makes Vzz more positive, but uneven p orbitals, which aren't counted, often outweigh it.", "The gradient at Ir1, Ir2, Ir3 and Ir4 is less sure than the known error says.", "Where the asymmetry is near 1, Vzz's sign and axis say little.", "The remaining notes are on the crystal's structure and ground state.", "At its size, the gap in r²SCAN is typically 20 to 40% too narrow, by our tests, and can be under half the real one."]}, "run_times": {"this_property": ["r²SCAN single point with electric field gradients (24 atoms, 120 k-points): 51 s on 4 vCPUs (AMD EPYC).", "r²SCAN single point (24 atoms, 120 k-points): 75 s on 16 vCPUs (AMD EPYC).", "Together these used 23 vCPU-minutes."]}}